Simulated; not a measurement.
{"material": "amorphous Sc₀.₇Hf₀.₃O₁.₆₅ on Si", "family": "amorphous insulators on silicon, germanium and other cubic channels", "design": {"channel": "Si", "host": "Sc", "guest": "Hf", "share": 0.3, "nitrogen": 0}, "what": "one cell of amorphous Sc₀.₇Hf₀.₃O₁.₆₅", "formula": "Hf12Sc28O66", "method": "Quenched from the melt with the learned potential PET-MAD, which also gave the vibrations, and relaxed with its cell in r²SCAN (our DFT code). The gap with vibrations is from one snapshot, so its difference from the gap at rest is noisy. A gap is at Γ. It passes over one filled level for every 20 anions, and up to as many empty ones that are spread over fewer than ten atoms. Our DFT code is version 0.2.0, and VASP is version 6.6.1, in our patched build r10. PET-MAD gives forces in two ways, as the gradient of its energy and by a quicker direct prediction, which needn't agree with it. This cell was quenched with the gradient, and the glasses in the method's own check against measurements with the direct forces. The optical permittivity is from r²SCAN in VASP.", "check_against_measurements": {"summary": "This method failed its check, against internal photoemission from one group on 12 channels and photoemission from seven groups on silicon. Between channels, a change in the insulator's conduction edge over the channel's valence edge was 0.68 eV off (root mean square), where 0.5 was allowed and predicting no change gives 0.70. A change of insulator was 0.69 eV off for electrons, against 0.64, and 0.87 for holes, against 0.92. Without silica, both were about twice as far off as predicting no change. Against internal photoemission, the conduction edges of insulators other than silica lay 0.5 eV too low on silicon, on average, and 0.5 eV too high on germanium. Barriers for holes were 0.7 eV too high on average, and Al₂O₃'s and HfO₂'s on silicon 0.9 to 2.3 eV too high. Nine of the alloy channels weren't compared, SiGe among them. The channel's gap, which the barrier for electrons subtracts, is unchecked, as are the density, the permittivity and the bonds.", "properties": {}}, "caveats": ["By our own rule, a cell is partly crystallised if its cations' strongest Bragg peak is over half a perfect crystal's. Glassy ones have 0.15 to 0.4 of it, and some lie between.", "The hybrid's gaps of these glasses can miss those of real films by about 2 eV either way. Silica's is 9.9 eV against a measured 8.9 (Afanas'ev and Stesmans, 2000)."], "quench_ps": 14.1, "partly_crystallised": false, "density_g_cm3": 5.539, "optical_permittivity_zz": 4.136, "gap_ev": {"r2scan": 4.283, "hse06": 5.401, "dielectric_dependent_pbe0": 6.079, "dielectric_dependent_pbe0_with_vibrations": 5.721}, "cations": {"Hf": {"anions_around": 6.25, "median_bond_angstrom": 2.1}, "Sc": {"anions_around": 5.929, "median_bond_angstrom": 2.119}}, "largest_force_left_ev_angstrom": 0.043, "structure_from_learned_potential": {"lattice_angstrom": [[11.024, 0.0, 0.0], [0.0, 11.024, 0.0], [0.0, 0.0, 11.024]], "sites_fractional": [["Hf", 0.2735, 0.1166, 0.3023], ["O", 0.3518, 0.4936, 0.1143], ["O", 0.3198, 0.558, 0.7158], ["Hf", 0.1922, 0.2964, 0.54], ["Sc", 0.1372, 0.5411, 0.7676], ["O", 0.2815, 0.7767, 0.143], ["O", 0.7093, 0.7636, 0.5533], ["Sc", 0.8441, 0.9116, 0.1498], ["O", 0.6969, 0.0248, 0.198], ["O", 0.8094, 0.5164, 0.6134], ["O", 0.3017, 0.1417, 0.4897], ["O", 0.7446, 0.8223, 0.0091], ["O", 0.7206, 0.9823, 0.7499], ["O", 0.3197, 0.8951, 0.8262], ["Sc", 0.756, 0.453, 0.2053], ["Hf", 0.2953, 0.9584, 0.5465], ["Sc", 0.6202, 0.9213, 0.6105], ["O", 0.9361, 0.887, 0.5438], ["Hf", 0.6635, 0.6498, 0.6772], ["Sc", 0.8822, 0.7018, 0.9431], ["O", 0.8267, 0.2821, 0.7653], ["Hf", 0.4447, 0.4262, 0.6978], ["Sc", 0.6366, 0.9751, 0.9258], ["Sc", 0.6596, 0.2319, 0.8059], ["O", 0.8862, 0.5635, 0.1031], ["O", 0.2644, 0.1587, 0.9611], ["O", 0.0787, 0.635, 0.6148], ["Sc", 0.5099, 0.3217, 0.2479], ["O", 0.5129, 0.7857, 0.2686], ["O", 0.0645, 0.3905, 0.6514], ["O", 0.7633, 0.7536, 0.2425], ["O", 0.2915, 0.7789, 0.5091], ["Sc", 0.6946, 0.4305, 0.4763], ["Sc", 0.9781, 0.6638, 0.2317], ["O", 0.3596, 0.9495, 0.3587], ["Sc", 0.512, 0.9784, 0.239], ["O", 0.4259, 0.6402, 0.9395], ["O", 0.654, 0.2599, 0.4992], ["O", 0.9421, 0.6755, 0.4196], ["Sc", 0.9754, 0.5152, 0.5154], ["Hf", 0.0203, 0.4344, 0.0344], ["O", 0.1442, 0.9677, 0.4343], ["Hf", 0.2595, 0.6275, 0.0338], ["Sc", 0.8092, 0.8211, 0.4139], ["Sc", 0.3568, 0.1793, 0.8061], ["Sc", 0.1234, 0.8883, 0.1823], ["O", 0.4864, 0.3177, 0.0703], ["Sc", 0.9035, 0.966, 0.7124], ["O", 0.3646, 0.3572, 0.55], ["O", 0.3258, 0.2948, 0.2832], ["Sc", 0.8196, 0.4598, 0.788], ["Sc", 0.2379, 0.4603, 0.2724], ["Hf", 0.1306, 0.8804, 0.8387], ["O", 0.5692, 0.5169, 0.5993], ["Sc", 0.0139, 0.2221, 0.7542], ["O", 0.1522, 0.8955, 0.6553], ["O", 0.9865, 0.7907, 0.0993], ["O", 0.1679, 0.944, 0.0069], ["O", 0.7514, 0.633, 0.8316], ["O", 0.0295, 0.0474, 0.831], ["O", 0.5049, 0.2408, 0.6998], ["O", 0.1304, 0.3298, 0.1512], ["O", 0.1853, 0.4701, 0.9442], ["O", 0.9667, 0.5313, 0.8728], ["O", 0.1326, 0.0703, 0.2007], ["O", 0.4852, 0.0661, 0.8805], ["O", 0.1015, 0.1999, 0.4078], ["O", 0.4658, 0.0133, 0.5955], ["O", 0.3788, 0.0654, 0.1571], ["Sc", 0.515, 0.4721, 0.9829], ["O", 0.1181, 0.5664, 0.1545], ["O", 0.7037, 0.1415, 0.954], ["Sc", 0.4784, 0.1905, 0.5238], ["Sc", 0.0819, 0.1184, 0.0147], ["O", 0.6103, 0.4639, 0.3246], ["O", 0.2024, 0.2015, 0.6989], ["O", 0.8823, 0.1656, 0.3319], ["O", 0.6314, 0.5603, 0.0923], ["O", 0.5369, 0.7732, 0.7179], ["O", 0.0252, 0.2775, 0.9291], ["O", 0.3421, 0.5768, 0.3498], ["O", 0.92, 0.0546, 0.0733], ["O", 0.9497, 0.1154, 0.6083], ["O", 0.5226, 0.891, 0.054], ["Hf", 0.62, 0.7375, 0.128], ["Sc", 0.2965, 0.3277, 0.0328], ["O", 0.861, 0.4358, 0.3685], ["O", 0.8923, 0.3333, 0.1345], ["O", 0.9374, 0.9168, 0.3087], ["O", 0.6857, 0.2754, 0.219], ["Sc", 0.3612, 0.9821, 0.9943], ["O", 0.1389, 0.7543, 0.3217], ["Sc", 0.9932, 0.3089, 0.2978], ["Hf", 0.0884, 0.7803, 0.5039], ["Sc", 0.703, 0.141, 0.363], ["Hf", 0.3363, 0.748, 0.3273], ["O", 0.1862, 0.6998, 0.8709], ["O", 0.5137, 0.1453, 0.3426], ["O", 0.7096, 0.9817, 0.4587], ["O", 0.1091, 0.4299, 0.4089], ["Hf", 0.9832, 0.0526, 0.4395], ["O", 0.6225, 0.417, 0.8311], ["O", 0.9552, 0.8162, 0.8216], ["Sc", 0.7901, 0.1759, 0.1063], ["Sc", 0.3735, 0.7249, 0.7872], ["O", 0.3803, 0.3577, 0.8612]]}, "structure_after_r2scan": {"lattice_angstrom": [[11.059, 0.112, 0.098], [0.112, 11.065, -0.023], [0.098, -0.023, 10.92]], "sites_fractional": [["Hf", 0.2722, 0.1166, 0.3009], ["O", 0.3495, 0.4927, 0.1105], ["O", 0.3172, 0.5537, 0.713], ["Hf", 0.1949, 0.2978, 0.5375], ["Sc", 0.1363, 0.5393, 0.767], ["O", 0.2833, 0.7764, 0.1403], ["O", 0.7172, 0.7661, 0.5622], ["Sc", 0.845, 0.9135, 0.1471], ["O", 0.6973, 0.0262, 0.1933], ["O", 0.8087, 0.5149, 0.6164], ["O", 0.3016, 0.1413, 0.4877], ["O", 0.747, 0.8246, 0.0086], ["O", 0.7185, 0.9895, 0.7499], ["O", 0.3155, 0.8934, 0.8216], ["Sc", 0.7552, 0.4525, 0.2074], ["Hf", 0.2924, 0.9596, 0.5475], ["Sc", 0.6162, 0.9206, 0.6166], ["O", 0.9359, 0.8903, 0.5417], ["Hf", 0.6642, 0.649, 0.6794], ["Sc", 0.8841, 0.7027, 0.9397], ["O", 0.8314, 0.2829, 0.7649], ["Hf", 0.4452, 0.4235, 0.6976], ["Sc", 0.6378, 0.9782, 0.931], ["Sc", 0.6659, 0.2289, 0.7996], ["O", 0.8858, 0.5641, 0.1062], ["O", 0.2654, 0.157, 0.9603], ["O", 0.0776, 0.6353, 0.6149], ["Sc", 0.5095, 0.3227, 0.2526], ["O", 0.5154, 0.784, 0.2706], ["O", 0.0671, 0.3911, 0.6522], ["O", 0.7666, 0.7554, 0.2433], ["O", 0.2924, 0.7794, 0.5107], ["Sc", 0.6957, 0.4277, 0.4799], ["Sc", 0.9756, 0.666, 0.2308], ["O", 0.3613, 0.9496, 0.3594], ["Sc", 0.5122, 0.9778, 0.2391], ["O", 0.422, 0.6358, 0.9317], ["O", 0.6523, 0.2583, 0.4985], ["O", 0.9434, 0.6768, 0.4206], ["Sc", 0.9742, 0.5174, 0.5165], ["Hf", 0.0215, 0.4355, 0.0345], ["O", 0.1458, 0.9685, 0.4318], ["Hf", 0.2578, 0.6276, 0.0307], ["Sc", 0.8092, 0.8236, 0.4161], ["Sc", 0.3602, 0.1741, 0.8041], ["Sc", 0.1202, 0.8892, 0.1846], ["O", 0.4872, 0.318, 0.0748], ["Sc", 0.9028, 0.9689, 0.712], ["O", 0.3675, 0.3535, 0.55], ["O", 0.3237, 0.2953, 0.2863], ["Sc", 0.8176, 0.4587, 0.7928], ["Sc", 0.2358, 0.4627, 0.2713], ["Hf", 0.1274, 0.8818, 0.8399], ["O", 0.5692, 0.5175, 0.6027], ["Sc", 0.0169, 0.2219, 0.7534], ["O", 0.1467, 0.897, 0.6545], ["O", 0.9886, 0.7903, 0.0954], ["O", 0.1678, 0.9445, 0.0083], ["O", 0.7494, 0.6344, 0.8349], ["O", 0.0298, 0.0491, 0.8317], ["O", 0.5086, 0.2385, 0.6999], ["O", 0.1311, 0.331, 0.1517], ["O", 0.1854, 0.47, 0.9424], ["O", 0.9655, 0.5323, 0.8731], ["O", 0.13, 0.0724, 0.2025], ["O", 0.4837, 0.0578, 0.8806], ["O", 0.0995, 0.2016, 0.4107], ["O", 0.4602, 0.0136, 0.5998], ["O", 0.3786, 0.0643, 0.1559], ["Sc", 0.5137, 0.4724, 0.9853], ["O", 0.117, 0.5678, 0.1543], ["O", 0.7014, 0.1452, 0.9536], ["Sc", 0.4772, 0.1867, 0.5237], ["Sc", 0.0834, 0.1199, 0.0155], ["O", 0.6112, 0.4643, 0.3292], ["O", 0.2057, 0.2005, 0.6973], ["O", 0.8821, 0.166, 0.3311], ["O", 0.6309, 0.5608, 0.0932], ["O", 0.5343, 0.7727, 0.7171], ["O", 0.0269, 0.2786, 0.9292], ["O", 0.3416, 0.5777, 0.3453], ["O", 0.9216, 0.055, 0.0725], ["O", 0.9492, 0.1161, 0.6082], ["O", 0.5234, 0.8885, 0.0559], ["Hf", 0.6252, 0.7374, 0.1288], ["Sc", 0.2993, 0.3256, 0.0318], ["O", 0.8608, 0.4356, 0.3704], ["O", 0.8925, 0.3336, 0.1335], ["O", 0.939, 0.9167, 0.3062], ["O", 0.6861, 0.2761, 0.2206], ["Sc", 0.3604, 0.9756, 0.9942], ["O", 0.1406, 0.756, 0.3222], ["Sc", 0.9928, 0.3088, 0.298], ["Hf", 0.0888, 0.7802, 0.5053], ["Sc", 0.7029, 0.1391, 0.3616], ["Hf", 0.3379, 0.7485, 0.3261], ["O", 0.1827, 0.7002, 0.8696], ["O", 0.5145, 0.1449, 0.3408], ["O", 0.7019, 0.9795, 0.4579], ["O", 0.1081, 0.4303, 0.4086], ["Hf", 0.9851, 0.054, 0.4375], ["O", 0.626, 0.4144, 0.8324], ["O", 0.9534, 0.8193, 0.8194], ["Sc", 0.7909, 0.1783, 0.1035], ["Sc", 0.3688, 0.7224, 0.779], ["O", 0.3831, 0.3542, 0.8625]]}, "run_times": ["r²SCAN and HSE06 on the channel's crystal in our DFT code (8 atoms): 26 s on 16 vCPUs (Intel Xeon).", "melt and quench of the insulator on the channel with PET-MAD, 10 runs (218 atoms): 603 to 1,616 s each on 16 vCPUs (AMD EPYC, Intel Xeon).", "r²SCAN relaxation of the stack in our DFT code, 10 runs (218 atoms): 156 to 332 s each on 16 vCPUs (AMD EPYC, Intel Xeon).", "melt, quench and vibrations of the glass with PET-MAD, on its energy's gradient, 6 runs (106 atoms): 1,701 to 3,241 s each on 4 vCPUs (AMD EPYC, Intel Xeon).", "r²SCAN relaxation of the glass in our DFT code, 6 runs (106 atoms): 97 to 909 s each on 16 vCPUs (AMD EPYC, Intel Xeon).", "levels of the glass in our DFT code, once with HSE06 and twice with dielectric-dependent PBE0, 6 runs (106 atoms): 314 to 906 s each on 16 vCPUs (AMD EPYC, Intel Xeon)."]}